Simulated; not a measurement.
{"material": "amorphous In₆₂Ge₁₈Sn₁₃Zn₇ oxide", "nominal_atomic_percent": {"Ge": 6.87, "In": 23.66, "O": 61.83, "Sn": 4.96, "Zn": 2.67}, "how_its_cells_were_made": "The learned potential PET-MAD-S 1.6 cooled 6 melts of about 101 atoms (starting temperature 3000 to 3600 K) at 66 to 200 K/ps, with its pressure corrected to DFT's, to 45% of their starting temperature, and then to 300 K in a few ps. VASP, in r²SCAN+rVV10 without spin, then relaxed each glass's atoms and volume at 0 K. Springs kept the hot anions from pairing. So fast a quench leaves more disorder than a real glass has, and the composition may really crystallise or unmix.", "cell": "Number 6 of 6. One cell's values scatter about the glass's.", "atoms_in_the_cell": {"Ge": 7, "In": 24, "O": 62, "Sn": 5, "Zn": 2}, "structure": {"method": "A learned potential's quench, last relaxed in r²SCAN+rVV10 by our DFT code.", "cubic_cell_side_angstrom": 10.887, "positions_angstrom": {"Ge": [[2.71, 10.0, 9.78], [5.45, 6.76, 2.78], [10.84, 1.03, 10.23], [1.85, 8.33, 2.49], [4.89, 5.04, 6.62], [3.72, 4.29, 2.4], [3.99, 10.32, 1.86]], "In": [[3.97, 2.0, 8.15], [5.72, 9.7, 4.53], [10.07, 3.51, 1.69], [9.71, 3.77, 4.94], [8.65, 6.63, 3.23], [6.74, 3.95, 3.84], [5.23, 9.83, 7.62], [2.68, 2.16, 0.33], [7.66, 1.1, 2.8], [7.95, 8.7, 9.23], [1.05, 6.65, 10.59], [3.47, 4.63, 9.68], [0.82, 0.89, 2.77], [0.57, 1.34, 6.65], [7.76, 7.28, 6.18], [1.94, 4.1, 5.31], [10.74, 9.36, 7.92], [4.36, 1.87, 4.94], [2.58, 7.21, 7.73], [9.83, 9.31, 0.96], [7.64, 0.81, 6.49], [9.64, 9.97, 4.5], [0.22, 3.97, 8.69], [7.51, 4.03, 7.86]], "O": [[3.7, 8.63, 6.66], [6.39, 5.88, 7.17], [9.71, 10.89, 6.49], [4.52, 2.41, 10.3], [0.26, 3.39, 6.54], [8.2, 2.84, 6.3], [0.9, 9.64, 1.76], [9.74, 5.63, 1.85], [7.86, 9.87, 0.1], [3.86, 10.66, 4.83], [2.25, 3.04, 9.16], [9.63, 0.11, 2.62], [0.98, 8.09, 6.65], [1.47, 5.72, 8.77], [10.04, 7.51, 10.6], [6.73, 1.44, 0.91], [5.44, 7.7, 1.27], [10.86, 4.63, 10.73], [2.79, 2.31, 6.3], [1.84, 6.92, 1.52], [9.31, 1.5, 0.13], [3.81, 9.69, 0.23], [1.76, 8.6, 9.35], [1.55, 10.56, 7.31], [9.14, 4.96, 8.7], [3.02, 0.88, 2.08], [3.25, 5.63, 6.38], [6.82, 5.68, 2.59], [5.35, 5.05, 10.62], [10.26, 10.23, 9.84], [6.16, 1.91, 4.03], [4.84, 3.97, 8.02], [7.65, 10.72, 4.54], [3.76, 6.69, 9.42], [0.36, 5.29, 4.7], [3.84, 10.84, 8.74], [6.67, 9.09, 6.34], [3.47, 8.94, 2.8], [5.29, 3.56, 2.09], [3.95, 5.91, 3.05], [8.48, 8.47, 2.31], [7.5, 6.88, 10.28], [1.72, 0.47, 10.25], [8.53, 3.04, 3.2], [7.46, 10.76, 8.44], [3.06, 3.32, 3.71], [1.43, 8.23, 4.18], [5.67, 10.35, 2.44], [9.08, 8.04, 7.7], [5.85, 8.59, 9.18], [0.23, 2.78, 3.54], [8.22, 5.41, 4.97], [8.06, 4.03, 0.53], [5.47, 1.02, 6.8], [2.77, 4.22, 0.93], [5.23, 4.06, 5.26], [10.68, 1.87, 8.69], [6.02, 7.69, 4.12], [9.37, 7.92, 4.86], [0.87, 0.01, 4.7], [0.63, 2.0, 0.89], [6.99, 2.6, 9.29]], "Sn": [[2.25, 9.6, 5.59], [9.03, 5.65, 10.72], [7.69, 0.88, 10.12], [5.51, 6.99, 10.27], [6.2, 3.31, 0.26]], "Zn": [[6.84, 9.07, 1.52], [0.22, 7.04, 5.25]]}}, "density": {"method": "The volume that VASP's r²SCAN+rVV10 gave after the learned potential's quench.", "known_error": "It was 4% from the measured density (root mean square) in 45 oxide glasses and dense films.", "g_per_cm3": 6.41}, "thermal_conductivity": {"method": "Calculated by the harmonic theory of Allen and Feldman, in r²SCAN+rVV10 without spin, by our plane-wave PAW DFT code. That relaxed the cell's atoms again at its volume, to 0.003 eV/Å, and found its force constants by perturbation theory, at 500 eV and Γ. They were interpolated to 4×4×4 wavevectors, with the long-ranged forces of the Born charges. A mode's diffusivity sums its couplings to the others by the heat flux, and we gave that sum's delta function a Gaussian's standard deviation of 1 meV, which is four spacings of the lower half of the modes. The modes have Bose–Einstein statistics, and the structure is frozen at every temperature. Anharmonicity, the long free paths of sound waves, any electrons' heat and a film's interfaces are left out.", "known_error": "It usually reads low, and it failed its check on films. For about 55 bulk oxide glasses at room temperature, it gave a median 0.8 of the measured value, and 0.65 to 1.1 for eight in ten. About a quarter of those were measured as diffusivities, which we multiplied by our own heat capacities. For 19 oxide and nitride films the median was 0.8 too, but that range was 0.5 to 1.6, and it predicted the changes between one laboratory's films no better than assuming none. In–Zn and In–Ga–Zn oxides read 0.45 to 0.75, and no oxide of Hf or Zr could be checked. Other temperatures are nearly unchecked, and the cold values can be much lower still, as Si₃N₄'s was at 100 K.", "at_300_k_w_per_m_k": 0.717, "along_x_y_and_z_at_300_k_w_per_m_k": [0.721, 0.728, 0.702], "by_temperature_w_per_m_k": {"100 K": 0.417, "150 K": 0.541, "200 K": 0.624, "250 K": 0.679, "300 K": 0.717, "400 K": 0.762, "500 K": 0.787, "600 K": 0.801}}, "dielectric_response": {"method": "Perturbation theory in r²SCAN+rVV10 by our DFT code, on a shifted 2×2×2 mesh, with the ions' part from the harmonic modes at Γ. One soft mode can dominate that part in a cell.", "known_error": "These weren't themselves checked against measurements. In 356 oxide cells both constants were a median 2% above those of a method in VASP, whose static constant erred by about 25% against measured oxides. That one was 1.6 to 1.8 times too high for five of nine films with much La or Zr, and only 0.4 to 0.6 of the four highest measured constants, those of Nb₂O₅, SrTa₂O₆, LaLuO₃ and a bismuth borate.", "electronic_dielectric_constant": 4.26, "static_dielectric_constant": 14.3, "mean_born_charges_e": {"Ge": 3.43, "In": 3.32, "O": -2.06, "Sn": 3.98, "Zn": 2.1}}, "notes_on_the_results": {"remarks": ["1 of the 6 melts showed Bragg peaks at first, and ended amorphous only when cooled again, faster."]}, "run_times": ["r²SCAN+rVV10 relaxation, perturbation theory with a field and Allen–Feldman sums in our DFT code (100 atoms): 668 s on 16 vCPUs (AMD EPYC)."]}